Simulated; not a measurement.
{"formula": "Ag7IrF12", "space_group": "P-1", "property": "Mössbauer parameters", "of": {"nucleus": "193Ir"}, "method": {"name": "r²SCAN", "program": "our DFT code", "known_error": "In our tests its isomer shifts missed 7 measured ones by 0.12 mm/s on average, of a range of 2.5, but none was in an alloy."}, "notes": ["The parameters are for atoms at rest. They are calculated with harder PAW data than usual. Velocities are for the γ ray of 73 keV. The splitting has the sign of eQVzz, for the ground level's tabulated quadrupole moment Q of +751 mb (Stone, IAEA, INDC(NDS)-0833, 2021). A site's number counts its element's sites in the structure's order.", "The hyperfine field rests on the calculated magnetic order, leaves out its orbital and dipolar parts, which can be as large, and isn't given as a value. It has hardly been tested at this nucleus, and may be several times off.", "The isomer shift is against Ir metal, from the density at the nucleus by a straight line that is fitted to the measured shifts of 7 sites. So few sites make the known error itself unsure, and five of them are complex ions, which we calculated in salts of our own choice. We have compared this nucleus's splitting with measurement in only one oxide, where they agreed.", "Spin–orbit coupling is left out, which can move the gradients at and beside Ir. In our tests it moved some heavy elements' by next to nothing, and Bi's in Bi₂Se₃ by over half.", "The gradients are those of the magnetic state, whose order, uneven filling of the orbitals or slight distortion can give a site a gradient or an asymmetry that the structure's symmetry forbids.", "In our repeats, our DFT code's and VASP's largest splittings of this nucleus differed by over a quarter in 8 of 34 crystals.", "The gradient at Ir depends on how its open d shell is filled, which spin–orbit coupling, left out here, can change. In our tests on four salts of Fe with nearly degenerate d orbitals, the splittings were mostly 1.6 to 3 times too large.", "The remaining notes are on the crystal's structure and ground state.", "Without a U, r²SCAN can turn an insulating oxide or halide with moments into a metal.", "The magnetic orders were compared without spin–orbit coupling, which is strong on Ir, and can change which is lowest.", "r²SCAN can give a metal moments that are too large, or that the real one lacks, and can choose the wrong order."], "caution": "The crystal's structure or ground state is in some doubt; see the notes after the results.", "values": {"sites": {"Ir1": {"isomer_shift_mm_per_s": -1.74, "contact_hyperfine_field_T": null}, "Ir2": {"isomer_shift_mm_per_s": -1.67, "contact_hyperfine_field_T": null}}, "mean_isomer_shift_mm_per_s": -1.71}, "structure": {"cell": {"a": 7.18, "b": 8.24, "c": 10.135, "alpha": 77.6, "beta": 73.17, "gamma": 83.7}, "sites": [["Ag", "2i", 0.0024, 0.6167, 0.5989], ["Ag", "2i", 0.2184, 0.9217, 0.3432], ["Ag", "2i", 0.2247, 0.3699, 0.9325], ["Ag", "2i", 0.2493, 0.7499, 0.7509], ["Ag", "2i", 0.2738, 0.1307, 0.5669], ["Ag", "2i", 0.2817, 0.579, 0.1564], ["Ag", "2i", 0.4956, 0.8866, 0.8996], ["Ir", "1a", 0, 0, 0], ["Ir", "1h", 0.5, 0.5, 0.5], ["F", "2i", 0.0342, 0.7026, 0.3633], ["F", "2i", 0.0389, 0.4167, 0.1596], ["F", "2i", 0.0622, 0.8986, 0.6205], ["F", "2i", 0.0945, 0.7639, 0.0181], ["F", "2i", 0.1673, 0.0583, 0.0992], ["F", "2i", 0.201, 0.0601, 0.8272], ["F", "2i", 0.2975, 0.4423, 0.6721], ["F", "2i", 0.335, 0.4411, 0.4], ["F", "2i", 0.4051, 0.7351, 0.4805], ["F", "2i", 0.4387, 0.6014, 0.8797], ["F", "2i", 0.464, 0.0828, 0.3422], ["F", "2i", 0.4673, 0.795, 0.1352]], "relaxed_in": "r²SCAN", "starting_structure": "a calculated one from the Alexandria database"}, "ground_state": {"method": "r²SCAN", "program": "our DFT code", "energy_above_hull_meV_per_atom": 26, "magnetic_order": "ferrimagnetic", "kind_of_order_is_decided_in_this_method": false}, "notes_on_the_results": {"notes": ["At Ir1 the calculation gives a contact hyperfine field of +46.2 T, counted as positive along the crystal's net spin moment.", "At Ir2 the calculation gives a contact hyperfine field of −48.3 T, counted as positive along the crystal's net spin moment.", "By Löwdin's projections, Ir1's d orbitals hold 6.76 electrons, and dxy + dx²−y² − (dxz + dyz)/2 − dz² is −0.59, with z along the axis of Vzz; Ir2's d orbitals hold 6.74 electrons, and dxy + dx²−y² − (dxz + dyz)/2 − dz² is −0.55, with z along the axis of Vzz. These counts move charge from anions to cations, so they compare only between sites with like neighbours, and to about 0.03 electron. A positive imbalance makes Vzz more positive, but uneven p orbitals, which aren't counted, often outweigh it.", "The remaining notes are on the crystal's structure and ground state.", "The crystal's relaxation began in space group R-3 with 20 atoms in the primitive cell, and didn't keep that symmetry.", "The magnetic order is undecided, since a start with parallel spins from this structure ends lower.", "Against the structure on which the magnetic orders were first compared, the lowest one's relaxation strains the crystal by up to 34.0% and shifts atoms by up to 1.35 Å.", "Relaxed from the crystal's structure, a start with parallel spins ends as low or lower, so the magnetic order is in doubt.", "The magnetic order is in doubt, since the runs that ranked the orders may have filled the orbitals differently.", "The ground state's Fermi level lies about 0.4 eV below a gap of about 0.8 eV, with 4 holes between them for every 40 atoms."]}, "run_times": {"this_property": ["Our DFT code, r²SCAN single point with electric field gradients (40 atoms, 196 k-points, spin-polarised, 800 eV cutoff): 21 min on 32 vCPUs (AMD EPYC).", "Our DFT code, r²SCAN single point with electric field gradients (40 atoms, 112 k-points, spin-polarised, 800 eV cutoff): 28 min on 16 vCPUs (AMD EPYC).", "Our DFT code, r²SCAN single point (40 atoms, 160 k-points, spin-polarised): 8.8 min on 16 vCPUs (AMD EPYC).", "Together these used 21 vCPU-hours."]}}